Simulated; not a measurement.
{"formula": "SrSnV2O8", "space_group": "C2/c", "property": "point defect", "of": {"defect": "Sn vacancy"}, "method": {"name": "HSE06 supercell at one k-point, with the atoms held where r²SCAN left them after a search in PBEsol, and corrected for its size", "program": "VASP 6.6.1, with our DFT code for the band gap and the permittivities, and pydefect 0.10.1 for the correction"}, "notes": ["Charges from +4 to −4 were calculated, in a supercell of 96 atoms whose images lie 10.3 Å apart. There, at one mean-value k-point, away from Γ, VASP relaxed 73 defect structures with PBEsol, and then, with r²SCAN, the best at each charge that the defect held. A relaxation stops, often at its first step in the second functional, once it is predicted to gain under 4 meV more in the first or 8 meV in the second, and that gain is counted. One that runs out of steps may have up to 50 meV left. The size correction (after Kumagai and Oba) uses a static permittivity of 7.3 to 10.4 by axis.", "The remaining notes are on the crystal's structure and ground state.", "In our tests on thirteen oxides of pentavalent V, the gap in r²SCAN was from 13% narrower than the measured one to 30% wider, and more often wider."], "caution": "Some of these results are doubtful; see the notes after them.", "structure": {"cell": {"a": 16.718, "b": 5.669, "c": 8.583, "beta": 118.91}, "sites": [["Sr", "4e", 0, 0.6724, 0.25], ["Sn", "4c", 0.25, 0.25, 0], ["V", "8f", 0.1404, 0.2327, 0.2611], ["O", "8f", 0.0396, 0.2804, 0.087], ["O", "8f", 0.1375, 0.0408, 0.8557], ["O", "8f", 0.1589, 0.4722, 0.4033], ["O", "8f", 0.2254, 0.2254, 0.2083]], "relaxed_in": "r²SCAN", "starting_structure": "a guess, made by putting other elements into another crystal's structure, and relaxing or resizing it with learned potentials"}, "values": {"stable_charges": null, "transition_levels": null}, "ground_state": {"method": "r²SCAN", "program": "our DFT code", "energy_above_hull_meV_per_atom": 0, "magnetic_order": "none"}, "notes_on_the_results": {"notes": ["VASP then ran HSE06 on nine of the defect's structures and on the perfect cell, with the atoms held. Those are the states that were stable in r²SCAN or might become so, and the hybrid hasn't tested any other charge. The valence-band top is the perfect cell's highest level, moved by r²SCAN's step from its k-point to the true top, and the gap of 4.9 eV is HSE06's by our DFT code. These values leave out spin–orbit coupling, which hardly changes the ground state's gap.", "Its levels in HSE06 aren't settled, since not every run finished soundly.", "Counting from the valence-band top, the study from r²SCAN's energies, in the same gap, has (+3/+2) at 0.31 eV; (+2/+1) at 0.73 eV; (+1/0) at 1.41 eV; (0/−1) at 1.91 eV; (−1/−2) at 2.88 eV; (−2/−4) at 3.24 eV.", "These further numbers aren't settled. By HSE06's own states, at +3, +2, +1, 0, −1, −2, −3 and −4, (+3/+2) lies 0.37 eV above the valence-band top, (+2/+1) lies 1.10 eV above the valence-band top, (+1/0) lies 1.15 eV above the valence-band top, (0/−1) lies 2.14 eV above the valence-band top, the metastable (−3/−4) lies 2.18 eV below the conduction-band bottom, (−1/−2) lies 1.93 eV below the conduction-band bottom and (−2/−4) lies 1.64 eV below the conduction-band bottom."], "on_the_method": {"known_error": "This sort of defect wasn't checked systematically, but donors' levels deeper than 0.1 eV were 0.3 eV from measured ones on average, and anion vacancies' 0.5 eV."}}, "run_times": {"this_property": ["Our DFT code, HSE06 single point with band energies (24 atoms, 16 k-points, bands at 2 k-points): 61 s on 16 vCPUs (Intel Xeon).", "Our DFT code, r²SCAN single point with band energies (24 atoms, 60 k-points, bands at 4 k-points): 9 s on 16 vCPUs (Intel Xeon).", "Our DFT code, r²SCAN DFPT Γ-point phonons, permittivity and Born charges with their ground state (24 atoms, 24 k-points, further k-points of its own for the field's response): 54 s on 16 vCPUs (Intel Xeon).", "pydefect, finite-size charge corrections, 86 runs: 1 to 3 s each on 4 vCPUs, summing to 3.0 min.", "Its runs, timed or not, include those on the perfect crystal, and the semilocal search for the defect's structures."]}}